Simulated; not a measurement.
{"formula": "CaAg2Sb2", "space_group": "Cmcm", "property": "relaxed structure and formation energy", "method": {"name": "r²SCAN", "program": "dft", "known_error": "On compounds other than oxides and halides in our tests, it missed measured formation enthalpies by 0.06 eV per atom and volumes by 1.6% on average. Its competing phases and elements may have used any of our builds. Put on one zero, their energies agreed within 0.13 meV per atom in nine of ten, but about one magnetic run in fifty ended in another state."}, "notes": ["A learned potential took the relaxation's first steps, and DFT finished it. No distortion of lower symmetry was looked for, except any that an order of spins or orbitals brings, so the crystal may be unstable against one.", "The values with spin–orbit coupling rest on a further run, with no atom moved. All the others leave it out.", "The hull is built from a list of measured and predicted phases of these elements, in the same method. Most of those were relaxed by a learned potential and then loosely by DFT, which in a few left the potential's cell as it was.", "In our tests the cohesive energies of 22 transition metals missed by 0.4 eV per atom on average, and a compound carries its elements' errors in proportion.", "The states at the Fermi level are averaged over about 0.1 eV.", "A label such as Ag1 counts that element's sites, in the structure's order.", "The formation energy is relative to fcc Ca, fcc Ag and rhombohedral Sb.", "Our list of phases has no other structure of this formula, so none was compared."], "values": {"formation_energy_eV_per_atom": -0.421, "energy_above_hull_meV_per_atom": 64, "cohesive_energy_eV_per_atom": 3.0, "band_gap_eV": 0.0, "states_at_fermi_level_per_eV_per_atom": 0.37, "unenhanced_sommerfeld_coefficient_mJ_per_K2_per_mol_of_atoms": 0.87, "density_g_per_cm3": 6.82, "volume_Å3_per_atom": 24.31, "magnetic_order": "none", "formation_energy_with_spin_orbit_eV_per_atom": -0.424, "band_gap_with_spin_orbit_eV": 0.0, "states_at_fermi_level_with_spin_orbit_per_eV_per_atom": 0.36, "dimensions_of_bonding": 3, "is_polar": false, "nearest_neighbours_Å": {"Ag–Sb": 2.8, "Sb–Sb": 3.12, "Ca–Sb": 3.28}, "neighbours": {"Ca": "8 Sb (4 at 3.28 and 4 at 3.39 Å) and 4 Ag (2 at 3.49 and 2 at 3.56 Å) [distorted cuboctahedron]", "Ag1": "2 Sb at 2.81 Å, 8 Ag (2 at 2.82, 2 at 2.89 and 4 at 3.12 Å) and 2 Ca at 3.56 Å [1 more Sb at 3.54 Å]", "Ag2": "2 Sb at 2.80 Å, 8 Ag (2 at 2.89, 2 at 2.91 and 4 at 3.12 Å) and 2 Ca at 3.49 Å", "Sb1": "4 Ag (2 at 2.80 and 2 at 2.81 Å) and 4 Ca at 3.28 Å", "Sb2": "4 Sb at 3.12 Å and 4 Ca at 3.39 Å"}, "lowest_mixture_of_other_formulas": [{"formula": "CaAgSb", "space_group": "P-62m", "share_of_atoms": 0.6, "formation_energy_eV_per_atom": -0.808, "structure_is_by_analogy": true}, {"formula": "Ag", "share_of_atoms": 0.2}, {"formula": "Sb", "share_of_atoms": 0.2}], "energy_above_that_mixture_meV_per_atom": 64}, "structure": {"cell": {"a": 4.451, "b": 24.988, "c": 4.372}, "sites": [["Ca", "4c", 0, 0.1471, 0.25], ["Ag", "4c", 0, 0.5356, 0.25], ["Ag", "4c", 0, 0.9617, 0.25], ["Sb", "4c", 0, 0.3939, 0.25], ["Sb", "4c", 0, 0.7493, 0.25]], "relaxed_in": "r²SCAN", "before_relaxation": {"source": "a calculated one from the Alexandria database", "space_group": "Cmcm", "cell": {"a": 4.497, "b": 24.408, "c": 4.442}, "sites": [["Ca", "4c", 0, 0.1461, 0.25], ["Ag", "4c", 0, 0.5376, 0.25], ["Ag", "4c", 0, 0.9606, 0.25], ["Sb", "4c", 0, 0.3899, 0.25], ["Sb", "4c", 0, 0.7489, 0.25]]}}, "notes_on_the_results": {"notes": ["The CaAgSb in the mixture lies 7 meV per atom below a measured form, which is in space group Pnma (COD 1509165).", "No lower state came from starting with parallel spins."]}, "run_times": {"relaxation_and_ground_state": ["The learned potential PET-MAD, first guess at the structure, which DFT may not use (10 atoms): 11 s on 4 vCPUs (AMD EPYC).", "r²SCAN single point, 5 runs (10 atoms): from 10 s (128 k-points, light settings) to 23 s (384 k-points) on 4 vCPUs (AMD EPYC), summing to 84 s.", "r²SCAN relaxation, 2 runs (10 atoms): 16 s (144 k-points, 5 steps) and 16 s (384 k-points, 4 steps) on 16 vCPUs (AMD EPYC).", "r²SCAN single point with band energies (10 atoms, 243 k-points, bands at 177 k-points): 13 s on 16 vCPUs (AMD EPYC).", "r²SCAN single point with density of states (10 atoms, 100 k-points, 800-point k-mesh for the density of states): 14 s on 16 vCPUs (AMD EPYC).", "r²SCAN+SOC single point with density of states (10 atoms, 100 k-points, 800-point k-mesh for the density of states): 33 s on 16 vCPUs (AMD EPYC).", "Together these used 31 vCPU-minutes."]}}